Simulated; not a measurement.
{"material": "amorphous Al₀.₆La₀.₄O₁.₅ on Ge", "family": "amorphous insulators on silicon, germanium and other cubic channels", "design": {"channel": "Ge", "host": "Al", "guest": "La", "share": 0.4, "nitrogen": 0}, "what": "one cell of amorphous Al₀.₆La₀.₄O₁.₅", "formula": "Al25La17O63", "method": "Quenched from the melt with the learned potential PET-MAD, which also gave the vibrations, and relaxed with its cell in r²SCAN (our DFT code). The gap with vibrations is from one snapshot, so its difference from the gap at rest is noisy. A gap is at Γ. It passes over one filled level for every 20 anions, and up to as many empty ones that are spread over fewer than ten atoms. The optical permittivity is from r²SCAN in VASP.", "check_against_measurements": {"summary": "This method failed its check, against internal photoemission from one group on 12 channels and photoemission from seven groups on silicon. Between channels, a change in the insulator's conduction edge over the channel's valence edge was 0.68 eV off (root mean square), where 0.5 was allowed and predicting no change gives 0.70. A change of insulator was 0.69 eV off for electrons, against 0.64, and 0.87 for holes, against 0.92. Without silica, both were about twice as far off as predicting no change. Against internal photoemission, the conduction edges of insulators other than silica lay 0.5 eV too low on silicon, on average, and 0.5 eV too high on germanium. Barriers for holes were 0.7 eV too high on average, and Al₂O₃'s and HfO₂'s on silicon 0.9 to 2.3 eV too high. Nine of the alloy channels weren't compared, SiGe among them. The channel's gap, which the barrier for electrons subtracts, is unchecked, as are the density, the permittivity and the bonds.", "properties": {}}, "caveats": ["By our own rule, a cell is partly crystallised if its cations' strongest Bragg peak is over half a perfect crystal's. Glassy ones have 0.15 to 0.4 of it, and some lie between.", "The hybrid's gaps of these glasses can miss those of real films by about 2 eV either way. Silica's is 9.9 eV against a measured 8.9 (Afanas'ev and Stesmans, 2000)."], "quench_ps": 13.8, "partly_crystallised": false, "density_g_cm3": 4.502, "optical_permittivity_zz": 3.282, "gap_ev": {"r2scan": 4.212, "hse06": 5.279, "dielectric_dependent_pbe0": 6.525, "dielectric_dependent_pbe0_with_vibrations": 6.293}, "cations": {"Al": {"anions_around": 4.12, "median_bond_angstrom": 1.774}, "La": {"anions_around": 7.0, "median_bond_angstrom": 2.515}}, "largest_force_left_ev_angstrom": 0.044, "structure_from_learned_potential": {"lattice_angstrom": [[11.443, 0.0, 0.0], [0.0, 11.443, 0.0], [0.0, 0.0, 11.443]], "sites_fractional": [["O", 0.7505, 0.2753, 0.6935], ["Al", 0.3599, 0.9705, 0.2496], ["Al", 0.7807, 0.9058, 0.7704], ["La", 0.29, 0.8135, 0.4647], ["Al", 0.8166, 0.6898, 0.5746], ["O", 0.1744, 0.9708, 0.5264], ["O", 0.5353, 0.8086, 0.9583], ["Al", 0.2326, 0.4985, 0.3044], ["O", 0.2983, 0.6178, 0.8383], ["O", 0.9679, 0.6414, 0.224], ["Al", 0.2077, 0.5093, 0.8955], ["O", 0.1241, 0.4603, 0.7738], ["O", 0.9152, 0.2387, 0.1544], ["Al", 0.7603, 0.4239, 0.9767], ["O", 0.09, 0.5311, 0.9924], ["O", 0.1013, 0.758, 0.8891], ["O", 0.2359, 0.6287, 0.2292], ["O", 0.7469, 0.8048, 0.6543], ["O", 0.4861, 0.6025, 0.175], ["Al", 0.8315, 0.5915, 0.1791], ["O", 0.8189, 0.4574, 0.834], ["O", 0.6281, 0.0661, 0.4899], ["Al", 0.8377, 0.9337, 0.348], ["O", 0.3221, 0.446, 0.9746], ["O", 0.5685, 0.4834, 0.4231], ["O", 0.9639, 0.875, 0.2719], ["O", 0.7494, 0.5287, 0.2924], ["La", 0.0476, 0.3928, 0.1272], ["O", 0.874, 0.0172, 0.7212], ["O", 0.086, 0.7212, 0.4459], ["O", 0.3597, 0.0495, 0.9547], ["Al", 0.7239, 0.464, 0.4295], ["La", 0.6068, 0.0846, 0.2698], ["La", 0.9435, 0.6352, 0.8669], ["O", 0.914, 0.0686, 0.9617], ["O", 0.9212, 0.9747, 0.4765], ["O", 0.8074, 0.0872, 0.3204], ["O", 0.9717, 0.2246, 0.3833], ["La", 0.4746, 0.6003, 0.9604], ["O", 0.0746, 0.3568, 0.5767], ["Al", 0.3194, 0.327, 0.0634], ["La", 0.0909, 0.0423, 0.3484], ["O", 0.2751, 0.3742, 0.2108], ["O", 0.4331, 0.9085, 0.5943], ["O", 0.7841, 0.2713, 0.9458], ["O", 0.7754, 0.3214, 0.4267], ["La", 0.5519, 0.1571, 0.9378], ["Al", 0.0826, 0.315, 0.4307], ["O", 0.4215, 0.1404, 0.6186], ["La", 0.8028, 0.143, 0.5455], ["Al", 0.9742, 0.0804, 0.8257], ["Al", 0.233, 0.7514, 0.8111], ["O", 0.8353, 0.8107, 0.8802], ["O", 0.7345, 0.698, 0.132], ["Al", 0.4338, 0.4184, 0.4581], ["La", 0.6252, 0.7123, 0.3128], ["O", 0.4548, 0.2616, 0.0873], ["Al", 0.4045, 0.8914, 0.9965], ["O", 0.2013, 0.2242, 0.399], ["O", 0.8383, 0.7468, 0.429], ["Al", 0.3939, 0.2726, 0.6906], ["La", 0.7147, 0.8755, 0.0358], ["O", 0.9499, 0.6645, 0.6545], ["O", 0.6991, 0.2677, 0.218], ["O", 0.0931, 0.4441, 0.344], ["La", 0.6183, 0.4421, 0.7003], ["Al", 0.4819, 0.0389, 0.5215], ["O", 0.6501, 0.9668, 0.8237], ["O", 0.7033, 0.8936, 0.2783], ["Al", 0.8315, 0.1602, 0.0486], ["O", 0.4653, 0.9569, 0.1371], ["O", 0.6165, 0.4514, 0.0015], ["Al", 0.2435, 0.0961, 0.0538], ["Al", 0.3127, 0.2398, 0.2989], ["La", 0.5632, 0.4041, 0.2042], ["Al", 0.1125, 0.3154, 0.7204], ["Al", 0.8363, 0.2402, 0.2961], ["Al", 0.9711, 0.735, 0.3456], ["O", 0.2943, 0.1141, 0.2071], ["O", 0.2472, 0.2451, 0.7331], ["O", 0.4221, 0.0226, 0.3798], ["La", 0.5388, 0.8095, 0.7422], ["Al", 0.3686, 0.6989, 0.2008], ["O", 0.9869, 0.2396, 0.786], ["O", 0.6991, 0.0807, 0.0716], ["La", 0.1237, 0.5671, 0.5788], ["O", 0.4328, 0.3926, 0.6064], ["O", 0.3279, 0.7737, 0.0706], ["O", 0.7508, 0.5524, 0.5535], ["O", 0.1965, 0.2416, 0.0302], ["Al", 0.8464, 0.3059, 0.8035], ["O", 0.4977, 0.2899, 0.803], ["O", 0.3106, 0.5096, 0.4346], ["O", 0.4405, 0.2975, 0.3586], ["O", 0.431, 0.7795, 0.3163], ["La", 0.0216, 0.8781, 0.6238], ["O", 0.0969, 0.0098, 0.7738], ["O", 0.5674, 0.6138, 0.7783], ["La", 0.2835, 0.0257, 0.7273], ["La", 0.119, 0.7993, 0.1062], ["O", 0.8613, 0.4875, 0.0702], ["O", 0.147, 0.9829, 0.0701], ["O", 0.3436, 0.8551, 0.8415], ["O", 0.2033, 0.7514, 0.6586], ["O", 0.2288, 0.8954, 0.283]]}, "structure_after_r2scan": {"lattice_angstrom": [[11.53, 0.282, -0.016], [0.282, 11.314, -0.151], [-0.016, -0.151, 11.441]], "sites_fractional": [["O", 0.7452, 0.2764, 0.6836], ["Al", 0.3774, 0.9594, 0.2512], ["Al", 0.7776, 0.9034, 0.7747], ["La", 0.2844, 0.7933, 0.4568], ["Al", 0.8198, 0.6834, 0.5776], ["O", 0.1756, 0.9613, 0.5225], ["O", 0.5315, 0.8016, 0.9511], ["Al", 0.2421, 0.5211, 0.3102], ["O", 0.2846, 0.6106, 0.8393], ["O", 0.9629, 0.607, 0.2399], ["Al", 0.2036, 0.5012, 0.9002], ["O", 0.1147, 0.4527, 0.7809], ["O", 0.8978, 0.2535, 0.1351], ["Al", 0.7544, 0.4255, 0.9731], ["O", 0.091, 0.5341, 0.0013], ["O", 0.0973, 0.7627, 0.8924], ["O", 0.2401, 0.6608, 0.2471], ["O", 0.7442, 0.8008, 0.6574], ["O", 0.4871, 0.6136, 0.1762], ["Al", 0.8246, 0.583, 0.1836], ["O", 0.8093, 0.4597, 0.8306], ["O", 0.6319, 0.0629, 0.4837], ["Al", 0.8505, 0.9388, 0.3369], ["O", 0.3247, 0.4327, 0.9659], ["O", 0.5772, 0.4517, 0.4532], ["O", 0.9692, 0.8556, 0.2667], ["O", 0.7342, 0.528, 0.2942], ["La", 0.0469, 0.3945, 0.1427], ["O", 0.8684, 0.0096, 0.7189], ["O", 0.0875, 0.7143, 0.4502], ["O", 0.3473, 0.0456, 0.9629], ["Al", 0.7298, 0.4565, 0.4308], ["La", 0.6157, 0.0983, 0.2638], ["La", 0.9441, 0.626, 0.8714], ["O", 0.9118, 0.0624, 0.9545], ["O", 0.9272, 0.9767, 0.468], ["O", 0.831, 0.094, 0.3086], ["O", 0.0044, 0.2565, 0.3279], ["La", 0.4642, 0.5937, 0.9542], ["O", 0.0679, 0.3445, 0.5785], ["Al", 0.3149, 0.3323, 0.0759], ["La", 0.0968, 0.0437, 0.3342], ["O", 0.2682, 0.4124, 0.202], ["O", 0.4433, 0.8971, 0.5732], ["O", 0.7721, 0.2701, 0.9319], ["O", 0.8081, 0.321, 0.4287], ["La", 0.5424, 0.1624, 0.9343], ["Al", 0.0978, 0.3178, 0.4305], ["O", 0.4244, 0.1331, 0.6215], ["La", 0.8004, 0.1397, 0.5414], ["Al", 0.9698, 0.0746, 0.8195], ["Al", 0.2278, 0.7515, 0.8117], ["O", 0.8271, 0.8053, 0.8856], ["O", 0.7384, 0.7053, 0.1446], ["Al", 0.4306, 0.4187, 0.4617], ["La", 0.6349, 0.729, 0.318], ["O", 0.4543, 0.263, 0.0935], ["Al", 0.4039, 0.8937, 0.9913], ["O", 0.2108, 0.2084, 0.4187], ["O", 0.8437, 0.7403, 0.4341], ["Al", 0.3848, 0.2693, 0.6918], ["La", 0.6992, 0.8755, 0.0358], ["O", 0.9531, 0.6579, 0.6566], ["O", 0.6938, 0.2777, 0.2399], ["O", 0.1243, 0.4615, 0.3844], ["La", 0.6057, 0.4382, 0.6813], ["Al", 0.4899, 0.0336, 0.5201], ["O", 0.6444, 0.9675, 0.8275], ["O", 0.7133, 0.9051, 0.2788], ["Al", 0.8268, 0.1623, 0.0349], ["O", 0.481, 0.9566, 0.1322], ["O", 0.6125, 0.4542, 0.01], ["Al", 0.2367, 0.0988, 0.066], ["Al", 0.3377, 0.1873, 0.3411], ["La", 0.55, 0.4122, 0.207], ["Al", 0.1043, 0.307, 0.7222], ["Al", 0.8479, 0.2484, 0.2859], ["Al", 0.9736, 0.7187, 0.3484], ["O", 0.3005, 0.108, 0.2114], ["O", 0.2418, 0.2353, 0.7345], ["O", 0.4239, 0.0522, 0.3775], ["La", 0.54, 0.8064, 0.7388], ["Al", 0.3715, 0.7152, 0.2003], ["O", 0.9786, 0.234, 0.7809], ["O", 0.6977, 0.0895, 0.0677], ["La", 0.1308, 0.5564, 0.5868], ["O", 0.4009, 0.3916, 0.6057], ["O", 0.3268, 0.7847, 0.0692], ["O", 0.7491, 0.553, 0.5525], ["O", 0.1925, 0.2481, 0.0466], ["Al", 0.8378, 0.307, 0.7956], ["O", 0.4951, 0.2931, 0.7953], ["O", 0.339, 0.5427, 0.4278], ["O", 0.4324, 0.3001, 0.3578], ["O", 0.439, 0.8099, 0.3061], ["La", 0.0205, 0.8692, 0.6147], ["O", 0.094, 0.0031, 0.7658], ["O", 0.5517, 0.6091, 0.772], ["La", 0.2754, 0.0167, 0.7067], ["La", 0.1177, 0.8073, 0.1008], ["O", 0.8565, 0.4917, 0.062], ["O", 0.13, 0.0007, 0.0971], ["O", 0.3406, 0.8516, 0.8359], ["O", 0.2039, 0.7506, 0.6583], ["O", 0.2391, 0.9013, 0.2857]]}, "run_times": ["r²SCAN and HSE06 on the channel's crystal in our DFT code (8 atoms): 44 s on 16 vCPUs (Intel Xeon).", "melt, quench and vibrations of the glass with PET-MAD, 6 runs (105 atoms): 1,071 to 1,302 s each on 4 vCPUs (Intel Xeon).", "r²SCAN relaxation of the glass in our DFT code, 6 runs (105 atoms): 210 to 512 s each on 16 vCPUs (AMD EPYC, Intel Xeon).", "levels of the glass in our DFT code, once with HSE06 and twice with dielectric-dependent PBE0, 6 runs (105 atoms): 208 to 375 s each on 16 vCPUs (AMD EPYC).", "melt and quench of the insulator on the channel with PET-MAD, 10 runs (234 atoms): 540 to 1,169 s each on 16 vCPUs (AMD EPYC, Intel Xeon).", "r²SCAN relaxation of the stack in our DFT code, 10 runs (234 atoms): 263 to 617 s each on 16 vCPUs (AMD EPYC, Intel Xeon)."]}